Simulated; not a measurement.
{"formula": "Ba5La", "space_group": "P2/m", "property": "orbital make-up of the electronic states", "method": {"name": "r²SCAN, with Löwdin's projections of the states", "program": "our DFT code", "known_error": "In our tests on 61 crystals, our DFT code and VASP agreed within 0.05 eV on a centre and 1 point on a share nine times in ten, but another choice of orbitals often changes a share by 10 to 60% of itself, and typically moves a centre by 0.1 eV, or by 0.3 for an early metal's d and 0.7 for a metal's p."}, "notes": ["Our DFT code projects the states on free atoms' orbitals, made orthogonal by Löwdin's method, and our own script averages over energy, so counts and shares are approximate.", "A shell's centre is the mean energy of the middle 80% of its filled states, over all its element's atoms, and its marks are the means around their 10% and 90% points. Its count includes its share of the bonds, so a formally empty shell has one too.", "Energies are from the Fermi level, and states are counted down to −12 eV, or −17 for Ba 5p and La 5d. A shell may have gaps between its marks, so its centre is a mean and needn't be a level. Weight in a distant band can pull a mark far out, and the centre too.", "Densities of states are of both spins, and are converged to about 5%, except beside narrow peaks and in dips. Those at the Fermi level are averaged over about 0.1 eV, so beside a steep edge they take in its tail.", "The rest of the states lies in shells that aren't named, such as most elements' outer s, or in no orbital, as between the atoms. Most metals' empty p shells aren't projected on, so their neighbours' counts and shares take in part of that weight.", "The empty d shell of Ba is projected on for the shares, and not for the counts.", "The d shells of Ba and La are wide enough to take in part of the neighbours' states, so their weight in the filled states and at the Fermi level can be too high.", "The f shell of La is empty in the free atom, so its count is mixed in from other states, and its weight in the filled states and at the Fermi level depends much on the projection.", "These states are calculated without spin–orbit coupling, which would split Ba 5p.", "The remaining notes are on the crystal's structure and ground state.", "r²SCAN can give a metal moments that are too large, or that the real one lacks, and can choose the wrong order."], "structure": {"cell": {"a": 11.365, "b": 4.733, "c": 14.154, "beta": 109.16}, "sites": [["Ba", "1a", 0, 0, 0], ["Ba", "1c", 0, 0, 0.5], ["Ba", "2m", 0.3048, 0, 0.3231], ["Ba", "2m", 0.3111, 0, 0.8196], ["Ba", "2n", 0.3348, 0.5, 0.0794], ["Ba", "2n", 0.3435, 0.5, 0.5819], ["La", "2n", 0.0068, 0.5, 0.7603]], "relaxed_in": "r²SCAN", "starting_structure": "a calculated one from the Alexandria database"}, "values": {"filled_shells": {"Ba 5p": {"electrons_per_atom": 6.0, "centre_eV": -14.57, "lower_mark_eV": -14.8, "upper_mark_eV": -14.4}, "La 5d": {"electrons_per_atom": 2.5, "centre_eV": -0.64, "lower_mark_eV": -1.2, "upper_mark_eV": -0.2}, "La 4f": {"electrons_per_atom": 0.1, "centre_eV": -0.46, "lower_mark_eV": -1.1, "upper_mark_eV": -0.1}}, "states_at_the_fermi_level_per_eV_per_atom": 1.02, "mean_states_per_eV_per_atom_in_ranges_from_the_fermi_level": {"−1.5 to 0 eV": 1.22, "−0.3 to 0 eV": 1.08, "0 to 0.3 eV": 1.23, "0 to 1.5 eV": 3.5}, "shares_at_the_fermi_level_percent": {"Ba 5d": 66, "La 5d": 19, "La 4f": 2, "the rest": 13}, "states_at_the_fermi_level_per_eV_per_atom_of_its_element": {"Ba 5d": 0.81, "La 5d": 1.17, "La 4f": 0.094}}, "ground_state": {"method": "r²SCAN", "program": "our DFT code", "energy_above_hull_meV_per_atom": 89, "magnetic_order": "antiferromagnetic"}, "notes_on_the_results": {"notes": ["Within 1.5 eV of the Fermi level the density of states, per eV and atom and averaged over about 0.1 eV, is highest (8.68) at +1.15 eV. It stays above half of that from +0.93 to +1.33 eV. Within 1.5 eV of the Fermi level it is lowest (0.51) at the lower end of that range.", "The remaining notes are on the crystal's structure and ground state.", "The crystal's relaxation began in space group Cmmm with 6 atoms in the primitive cell, and didn't keep that symmetry."]}, "run_times": {"this_property": ["Our DFT code, r²SCAN single point with density of states, with its SCF unconverged, 2 runs (24 atoms, 96 k-points, 252-point k-mesh for the density of states, spin-polarised): 18 to 21 min each on 16 vCPUs (AMD EPYC).", "Our DFT code, r²SCAN single point with density of states, 2 runs (24 atoms, 96 k-points, 252-point k-mesh for the density of states, spin-polarised): 22 to 28 min each on 32 vCPUs.", "Together these used 37 vCPU-hours.", "Of these, the runs added for the analysis of the shells (methods run: r²SCAN) used 21 vCPU-hours.", "Of these, the runs added for the analysis of the Fermi level (methods run: r²SCAN) used 17 vCPU-hours.", "A calculation may also rest on runs that weren't added for it."]}}